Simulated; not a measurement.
{"formula": "Pr4NS3Cl3", "space_group": "P6_3mc", "property": "piezoelectric response", "method": {"name": "r²SCAN, from the Berry phases and stresses of strained cells, the Born charges and the vibrations at Γ, at 0 K", "program": "our DFT code", "known_error": "In our tests of r²SCAN on three crystals like wurtzite, d₃₃ was 2 to 20% from the measured one, and a soft crystal's coefficients, or those whose electrons' and atoms' parts largely cancel, can be much further off; none of those tests used our PAW files with 4f in the core."}, "notes": ["The coefficients are the independent ones of one domain, in Voigt's notation, with x along a and y in the plane of a and b. e is for a held strain, and d for a free crystal. Both change sign in the inverted crystal.", "The remaining notes are on the crystal's structure and ground state.", "Pr is calculated as trivalent, with its 4f electrons held in the core, so their moment and levels are left out. Its PAW file is pslibrary's, regenerated with an added f projector that was set by agreement with VASP.", "The gap in r²SCAN is usually too narrow, but the 4f levels that are left out, above all Pr's and Tb's, can really lie inside a wide gap, and make the real one narrower still."], "values": {"largest_longitudinal_e_C_per_m2": 0.1, "largest_longitudinal_d_pC_per_N": 2.3, "largest_shear_d_pC_per_N": 5.6, "size_of_hydrostatic_d_pC_per_N": 0.4, "largest_longitudinal_g_mV_m_per_N": 17.6, "largest_thickness_coupling_k2_percent": 0.1, "largest_shear_thickness_coupling_k2_percent": 0.5, "largest_clamped_film_e31f_C_per_m2": 0.16, "largest_harvesting_figure_GPa": 0.21, "e_C_per_m2": {"e15": 0.1, "e31": 0.08, "e33": -0.1}, "d_pC_per_N": {"d15": 5.6, "d31": 0.9, "d33": -1.4}, "elastic_constants_GPa": {"C11": 92.5, "C12": 51.9, "C13": 36.9, "C33": 121, "C44": 17.6}}, "structure": {"cell": {"a": 9.407, "c": 6.938}, "sites": [["Pr", "2b", "1/3", "2/3", 0], ["Pr", "6c", 0.2014, 0.7986, 0.4639], ["N", "2b", "1/3", "2/3", 0.3438], ["S", "6c", 0.4682, 0.5318, 0.743], ["Cl", "6c", 0.1312, 0.8688, 0.0729]], "relaxed_in": "r²SCAN", "starting_structure": "a measured one from the Crystallography Open Database"}, "ground_state": {"method": "r²SCAN", "program": "our DFT code", "energy_above_hull_meV_per_atom": 0, "magnetic_order_without_4f_moments": "none"}, "notes_on_the_results": {"notes": ["The longitudinal e is largest in size along c, at −0.10 C/m². Of that, −0.07 comes from the electrons with the atoms held, and −0.03 from the atoms' shifts.", "A plate's most nearly longitudinal thickness vibration has a coupling k² of up to 0.1%, with the plate's normal along any direction 60° from c. Along it, the static permittivity with the cell held is 14.4, and the stiffness against stretching is 87 GPa. A shear thickness vibration's k² is up to 0.5%, with the normal along any direction normal to c. Its motion is along (x, y, z) = (0.00, 0.00, 1.00) if the normal lies along x, with an e of 0.10 C/m² in size and a stiffness at zero field of 17.6 GPa. The static permittivity along that normal is 13.6.", "In a film that its substrate holds in the plane, the transverse coefficient e₃₁,f, which is the charge on its faces for a stretch in the plane, is up to 0.16 C/m² in size, with the film's normal along any direction 66° from c. With that normal, e₃₁,f is −0.16 C/m² for a stretch along (x, y, z) = (−0.40, 0.00, 0.91) if the normal lies between x and z, against −0.01 for one across that. Of the −0.16, −0.06 comes from the electrons with the atoms held, and −0.10 from the atoms' shifts, to which the vibration at 86 cm⁻¹ (55% Pr and 44% Cl, by kinetic energy) gives −0.31. The harvesting figure e₃₁,f²/ε is up to 0.21 GPa, with the normal along any direction 67° from c, where the film's relative permittivity is 14.1.", "In size, the largest longitudinal d is 2.3 pC/N, along any direction 58° from c. The largest voltage coefficient g of a plate with electrodes on its faces, which is d over the free crystal's permittivity, both along its normal, is 17.6 mV m/N, along any direction 60° from c. The largest shear coefficient of any cut is 5.6 pC/N in size, with the field along any direction normal to c, and the shear in a plane that contains the field. The hydrostatic coefficient, which is the polarisation that an equal pressure on all sides gives, is 0.4 pC/N in size. For a field along the polar axis, in whichever sense gives the larger result, the least of the three principal strain coefficients is −0.9 pC/N."]}, "run_times": {"this_property": ["Our DFT code, r²SCAN DFPT Γ-point phonons, permittivity and Born charges with their ground state (22 atoms, 36 k-points, 6×6×6 k-mesh for the field's response in a reduced basis): 17 min on 16 vCPUs (Intel Xeon).", "Our DFT code, r²SCAN single point with Berry-phase polarisation, 5 runs (22 atoms, 36 k-points): 40 to 72 s each on 4 vCPUs (Intel Xeon), summing to 4.3 min.", "Together these used 4.7 vCPU-hours."]}}